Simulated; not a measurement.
{"formula": "Ca12Al14O33", "space_group": "I-4", "property": "relaxed structure and ground state", "method": {"name": "B3LYP", "program": "dft", "in_general": "The crystal is relaxed with density functional theory in a plane-wave PAW code, using B3LYP, a hybrid functional that was fitted to molecules, with a fifth of exact exchange, with spin. DFT starts from a learned potential's guess (PET-MAD or PET-OMat) where that lies near the starting structure, and from the starting structure too where the guess goes far. A few collinear magnetic orders are tried wherever a moment survives, and the relaxation keeps the starting symmetry unless such an order lowers it. All this is at 0 K, for perfectly ordered crystals, without zero-point energy, spin–orbit coupling, a Hubbard U or long-range dispersion forces. Here r²SCAN relaxes each crystal first and searches its magnetic orders. B3LYP then relaxes it again on a coarser k-mesh, and its energy is corrected to the usual mesh by the change that r²SCAN shows between the two. In HSE06, where we tested it, that leaves an error of about 2 meV per atom in an insulator, and up to 20 in a metal. Where both functionals give a crystal no moments and a gap of over 0.15 eV, and r²SCAN shows that the coarser mesh displaces its structure, that is corrected in the same way.", "caveats": ["The real crystal has an extra oxide ion in a sixth of its cages, at random. This is an ordered model of it."]}, "structure": {"cell": {"a": 12.076, "c": 11.972}, "sites": [["Ca", "4e", 0, 0, 0.3231], ["Ca", "4f", 0, 0.5, 0.5145], ["Ca", "8g", 0.1112, 0.2466, 0.1231], ["Ca", "8g", 0.1357, 0.7536, 0.6234], ["Al", "2a", 0, 0, 0], ["Al", "2c", 0, 0.5, 0.25], ["Al", "8g", 0.0167, 0.7695, 0.8566], ["Al", "8g", 0.0182, 0.7299, 0.3926], ["Al", "8g", 0.126, 0.2505, 0.6255], ["O", "2b", 0, 0, 0.5], ["O", "8g", 0.0353, 0.1932, 0.7232], ["O", "8g", 0.0373, 0.3075, 0.5249], ["O", "8g", 0.0572, 0.5972, 0.3409], ["O", "8g", 0.0587, 0.8933, 0.9206], ["O", "8g", 0.0669, 0.3173, 0.936], ["O", "8g", 0.069, 0.1948, 0.3077], ["O", "8g", 0.1473, 0.7116, 0.8171], ["O", "8g", 0.1531, 0.7799, 0.4265]], "relaxed_in": "B3LYP", "starting_structure": "a calculated one from the Alexandria database", "before_relaxation": {"space_group": "I-4", "cell": {"a": 12.117, "c": 12.015}, "sites": [["Ca", "4e", 0, 0, 0.3227], ["Ca", "4f", 0, 0.5, 0.5141], ["Ca", "8g", 0.1116, 0.2468, 0.1232], ["Ca", "8g", 0.1354, 0.7535, 0.6234], ["Al", "2a", 0, 0, 0], ["Al", "2c", 0, 0.5, 0.25], ["Al", "8g", 0.0167, 0.7694, 0.857], ["Al", "8g", 0.0179, 0.7304, 0.3927], ["Al", "8g", 0.1258, 0.2504, 0.6257], ["O", "2b", 0, 0, 0.5], ["O", "8g", 0.0352, 0.1921, 0.7234], ["O", "8g", 0.037, 0.3082, 0.5253], ["O", "8g", 0.0578, 0.5972, 0.3412], ["O", "8g", 0.0599, 0.8933, 0.9209], ["O", "8g", 0.0672, 0.3179, 0.9366], ["O", "8g", 0.0697, 0.1941, 0.3074], ["O", "8g", 0.1475, 0.7116, 0.8161], ["O", "8g", 0.1533, 0.7797, 0.4272]]}}, "values": {"volume_Å3_per_atom": 14.79, "density_g_per_cm3": 2.64, "formation_energy_eV_per_atom": -3.426, "band_gap_eV": 3.53, "least_direct_gap_eV": 3.53, "magnetic_order": "none"}, "notes_on_the_results": {"notes": ["Relaxed Ca₁₂Al₁₄O₃₃: space group I-4, 59 atoms in the primitive cell, 14.79 Å³ per atom, 2.64 g/cm³", "Neighbours: Ca1 has 5 O (1 at 2.12, 2 at 2.43 and 2 at 2.50 Å) [distorted CaO₅ square pyramid; 2 more O at 3.27 Å]. Ca2, Ca3 and Ca4 have 6 O at 2.33 to 2.56 Å [distorted CaO₆ trigonal prism]. Al1, Al2, Al3, Al4 and Al5 have 4 O at 1.72 to 1.79 Å [AlO₄ tetrahedron, angles 98 to 121°]. O1 has 2 Ca at 2.12 Å (180° apart). O2, O3, O4, O8 and O9 have 2 Al at 1.74 to 1.79 Å (136 to 139° apart) and 2 Ca at 2.37 to 2.56 Å. O5 has 2 Al at 1.75 Å (138° apart) and 1 Ca at 2.33 Å. O6 and O7 have 1 Al at 1.72 to 1.74 Å and 3 Ca at 2.35 to 2.50 Å. The shortest Ca–Al distance is 3.12 Å, Al–Al 3.27 Å and Ca–Ca 3.46 Å.", "Formation energy: −3.426 eV per atom, from fcc Ca (space group Fm-3m), fcc Al (space group Fm-3m) and O₂ molecules.", "Magnetism: no moments.", "r²SCAN had relaxed the crystal to 14.53 Å³ per atom.", "Band gap (B3LYP): 3.53 eV, direct, at Γ. On this structure r²SCAN's gap is 2.27 eV, and direct."]}, "run_times": {"this_calculation": ["The learned potential PET-MAD, first guess at the structure, which DFT may not use (59 atoms): 22 s on 4 vCPUs (AMD EPYC).", "r²SCAN single point, 3 runs (59 atoms): from 16 s to 24 s (both of those: 45 k-points) on 16 vCPUs (AMD EPYC), summing to 63 s.", "r²SCAN single point (59 atoms, 2×2×2 k-mesh): 19 s on 4 vCPUs (AMD EPYC).", "r²SCAN relaxation (59 atoms, 16 k-points, 5 steps): 20 s on 16 vCPUs (AMD EPYC).", "B3LYP relaxation (59 atoms, 2×2×2 k-mesh, 5 steps): 45 s on 32 vCPUs (AMD EPYC).", "r²SCAN single point with band energies, 2 runs (59 atoms, 16 k-points): 12 s (bands at 3 k-points) and 18 s (bands at 14 k-points) on 16 vCPUs (AMD EPYC).", "B3LYP single point (59 atoms, 16 k-points): 1.9 min on 32 vCPUs (Intel Xeon).", "Together these used 2.0 vCPU-hours."]}}